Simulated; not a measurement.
{"formula": "SrNi2IrGa4", "space_group": "R-3m", "property": "Mössbauer parameters", "of": {"nucleus": "193Ir"}, "method": {"name": "r²SCAN", "program": "dft", "known_error": "These runs use's own PAW data, which differ from the ground state's."}, "notes": ["Spin–orbit coupling is left out, which can move the gradients at and beside Ir. In our tests it moved some heavy elements' by next to nothing, and Bi's in Bi₂Se₃ by over half."], "values": {"sites": {"Ir": {"isomer_shift_mm_per_s": -0.52, "quadrupole_splitting_mm_per_s": -0.57, "Vzz_1e21_V_per_m2": -3.71, "asymmetry": 0, "Vzz_axis": "along c (towards a neighbouring Ga)"}}}, "structure": {"cell": {"a": 4.094, "c": 28.516}, "sites": [["Sr", "3a", 0, 0, 0], ["Ni", "6c", 0, 0, 0.2232], ["Ir", "3b", 0, 0, 0.5], ["Ga", "6c", 0, 0, 0.1311], ["Ga", "6c", 0, 0, 0.409]], "relaxed_in": "r²SCAN", "starting_structure": "a calculated one from the Alexandria database"}, "ground_state": {"method": "r²SCAN", "program": "dft", "energy_above_hull_meV_per_atom": 101, "magnetic_order": "none"}, "notes_on_the_results": {"notes": ["The parameters are for atoms at rest. Velocities are for the γ ray of 73 keV. The splitting has the sign of eQVzz, for the ground level's tabulated quadrupole moment Q of +751 mb (Stone, IAEA, INDC(NDS)-0833, 2021).", "By Löwdin's projections in the DFT code, Ir's d orbitals hold 8.15 electrons, and dxy + dx²−y² − (dxz + dyz)/2 − dz² is +0.08, with z along the axis of Vzz. These counts move charge from anions to cations, so they compare only between sites with like neighbours, and to about 0.03 electron. A positive imbalance makes Vzz more positive, but uneven p orbitals, which aren't counted, often outweigh it.", "The isomer shift is against Ir metal, from the density at the nucleus by a straight line that is fitted to the measured shifts of 7 sites. So few sites make the known error itself unsure, and five of them are complex ions, which we calculated in salts of our own choice."]}, "run_times": {"this_property": ["r²SCAN single point with electric field gradients (8 atoms, 3,267 k-points): 49 s on 4 vCPUs (Intel Xeon).", "r²SCAN single point with electric field gradients on a coarser k-mesh as a check (8 atoms, 1,728 k-points): 33 s on 4 vCPUs (Intel Xeon).", "r²SCAN single point (8 atoms, 722 k-points): 25 s on 4 vCPUs (AMD EPYC).", "Together these used 7.1 vCPU-minutes."]}}